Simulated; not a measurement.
{"formula": "BaAuIn2Sn", "space_group": "Imm2", "property": "Bader charges", "method": {"name": "r²SCAN, with Bader's analysis of the density", "program": "our DFT code", "known_error": "In our tests on over 100 crystals, our DFT code's and VASP's mean charges of an element differed by 0.01 e in the median, and by about 0.3 e at most, in perchlorates, where our DFT code's match a calculation with all the electrons."}, "notes": ["Sites are numbered by element in the order of the structure's list, and are given only where an element's atoms differ by 0.05 e or more.", "A Bader charge is not an oxidation state: in a salt it's usually smaller, and in an alloy it also counts how the atoms share the space.", "Our own script averages the atoms' charges, and gives any maximum of the density on a bond between two like atoms of a non-metal or metalloid to those atoms.", "Electrons between the atoms, as in an electride, count as an atom's unless the density has a maximum there.", "The values leave out spin–orbit coupling."], "values": {"mean_charges_e": {"Ba": 1.29, "Au": -1.12, "In": -0.03, "Sn": -0.11}, "charges_of_unlike_sites_e": {"In1": -0.14, "In2": 0.08}, "mean_basin_volumes_Å3": {"Ba": 28.5, "Au": 29.7, "In": 26.7, "Sn": 28.7}}, "structure": {"cell": {"a": 4.856, "b": 4.879, "c": 11.858}, "sites": [["Ba", "2a", 0, 0, 0], ["Au", "2a", 0, 0, 0.3737], ["In", "2a", 0, 0, 0.6031], ["In", "2b", 0, 0.5, 0.2555], ["Sn", "2b", 0, 0.5, 0.7552]], "relaxed_in": "r²SCAN", "starting_structure": "a calculated one from the Alexandria database"}, "ground_state": {"method": "r²SCAN", "program": "our DFT code", "energy_above_hull_meV_per_atom": 30, "magnetic_order": "none"}, "notes_on_the_results": {"notes": ["The remaining notes are on the crystal's structure and ground state.", "The crystal lies 30 meV per atom above another structure of this formula, one from OQMD in space group I4mm."]}, "run_times": {"this_property": ["Our DFT code, r²SCAN single point with Bader charges (5 atoms, 600 k-points): 30 s on 4 vCPUs (AMD EPYC)."]}}